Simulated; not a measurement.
{"formula": "Ca2Ni3Zn2", "space_group": "C2/m", "property": "optical response and colour of a metal", "method": {"name": "r²SCAN", "program": "dft", "known_error": "In our tests on 21 metals, its reflectance near 633 nm missed the measured one by 4 percentage points in the median, but by 19 to 28 in copper, TiN and AuAl₂, and in an earlier test by 38 in VN."}, "notes": ["The spectrum is that of independent particles, without local fields or spin–orbit coupling. The free electrons' damping isn't calculated, but taken as 0.1 eV. The transitions between bands are smeared by 0.1 eV, and their lifetimes, which would smooth peaks and dips, are left out.", "A reflectance is a flat surface's at normal incidence, and the colour is that of its mirror reflection in daylight. They and ε are means over polarisations. The film is free-standing and has that mean ε, and the sunlight is AM1.5G. The sphere is far smaller than the wavelength, and a value for a range is a mean over photon energy.", "The lowest plasmon is taken as the first energy at which ε₁ rises through zero with an ε₂ under 2, or under 5 if that zero is sharp. The strongest peak of energy loss can lie far higher. Over 8 eV ε₁ often grazes zero, so the plasmon can be many eV wide, and another zero could have counted. Its energy hasn't been tested against measurement."], "structure": {"cell": {"a": 10.089, "b": 4.17, "c": 6.377, "beta": 118.82}, "sites": [["Ca", "4i", 0.3387, 0, 0.2387], ["Ni", "2a", 0, 0, 0], ["Ni", "4i", 0.0893, 0, 0.4223], ["Zn", "4i", 0.3723, 0, 0.7577]], "relaxed_in": "r²SCAN", "starting_structure": "a calculated one from the Alexandria database"}, "values": {"unscreened_plasma_energy_of_free_electrons_eV": 3.88, "least_unscreened_plasma_energy_over_polarisations_eV": 3.27, "polarisation_of_plasmon_and_onset": "in the direction in which the crystal conducts best", "lowest_plasmon_eV": 11.78, "interband_onset_eV": null, "reflectance_percent": {"450 nm": 56, "550 nm": 59, "633 nm": 59, "650 nm": 59}, "permittivity_at_633_nm": {"ε1": -5.5, "ε2": 18}, "interband_ε2": {"0.5 eV": 62, "0.75 eV": 40, "1 eV": 35, "1.25 eV": 28, "1.5 eV": 25, "2 eV": 18, "3 eV": 11, "5 eV": 3.4}, "plasmonic_quality_−ε1/ε2_at_633_nm": 0.3, "colour_CIELAB": {"L*": 81, "a*": 0, "b*": 2, "C*": 2}, "sunlight_absorbed_by_an_opaque_piece_percent": 39, "daylight_through_a_10_nm_film_percent": 25, "width_of_hyperbolic_range_eV": 0.0, "absorption_of_a_small_sphere_in_water_um2_per_um3": {"400 to 700 nm": 18, "700 to 1350 nm": 5.4}, "mean_interband_ε2_from_800_to_2500_nm": 35}, "ground_state": {"method": "r²SCAN", "program": "dft", "energy_above_hull_meV_per_atom": 92, "magnetic_order": "none"}, "notes_on_the_results": {"notes": ["The free electrons' plasma energy is 3.88 eV (4.2 along b, 4.1 nearly perpendicular to the ab plane and 3.3 at 8° from a). The plasmon is given for light polarised in the direction in which the crystal conducts best. With the transitions between bands, the lowest plasmon lies at 11.78 eV, where that polarisation's ε₁ rises through zero and ε₂, with the free electrons' part, is 0.92.", "For light polarised in the direction in which the crystal conducts best, the ε₂ of the transitions between bands is already over 1 at 0.3 eV, the lowest energy that is looked at, so no onset is given. A clear window, in which it stays under 1 just above the plasmon, is looked for only where the plasmon lies under 5 eV.", "At 633 nm, by axis, ε is −9.0 + 19i along b, −8.4 + 20i nearly perpendicular to the ab plane and 0.91 + 17i at 5° from a. Depending on the polarisation, the reflectance runs from 50 to 64%, a contrast of 14 points.", "The absorption of a small sphere of it in water has no strong, clear peak between 0.5 and 5 eV, but rises to 134 μm² per μm³ by 5 eV. The sphere's plasmon needs ε₁ near −3.5 and a small ε₂.", "From 6.78 eV to 8 eV, the highest that is looked at, ε₁ is negative for one polarisation and positive for another, and that is the widest of several such stretches. But to count as hyperbolic it has to be larger in size than ε₂ in both, and no such range is 0.05 eV wide. Within that stretch it comes nearest at 7.22 eV, where ε is −0.40 + 2.1i at 14° from c and 0.43 + 2.3i at 14° from a."]}, "run_times": {"this_property": ["r²SCAN single point with independent-particle optics (7 atoms, 525 k-points, 112 bands, k·p interpolation between the k-points): 3.9 min on 4 vCPUs (Intel Xeon)."]}}